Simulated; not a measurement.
{"formula": "K8Br4Cl3", "space_group": "C2/m", "property": "effective masses", "method": {"name": "r²SCAN+rVV10 without spin–orbit coupling or phonons, as the bare bands' conductivity masses, averaged over each edge's carriers at 300 K", "program": "The DFT code and BoltzTraP2 26.3.1", "known_error": "We have no test on magnets or on bands as narrow as its holes', whose masses depend strongly on the functional, and whose real carriers often hop as small polarons."}, "notes": ["A carrier's mass is the harmonic mean over directions.", "The distance to the next band is the least at one k-point, among the states within 0.1 eV of the edge.", "The moments are held in their order, which a real crystal may have lost at 300 K. Another order, even of nearly the same energy, can halve or double a heavy mass.", "The remaining notes are on the crystal's structure and ground state.", "r²SCAN+rVV10 can choose the wrong magnetic order, or give one to a crystal that really has none."], "values": {"electron_mass_mₑ": 0.96, "electron_masses_by_direction_mₑ": {"at 7° from a": 1.4, "across that direction": 0.84}, "electron_density_of_states_mass_mₑ": 0.85, "effective_density_of_conduction_states_at_300_K_per_cm3": 2e+19, "distance_to_the_next_conduction_band_of_its_spin_eV": 1.15, "hole_mass_mₑ": 3.9, "hole_masses_by_direction_mₑ": {"normal to the ab plane": 3.0, "along b": 3.0, "along a": 10}, "hole_density_of_states_mass_mₑ": 3.4, "effective_density_of_valence_states_at_300_K_per_cm3": 1.6e+20, "distance_to_the_next_valence_band_of_its_spin_eV": "over 3"}, "structure": {"cell": {"a": 12.85, "b": 12.847, "c": 9.084, "beta": 135.01}, "sites": [["K", "4g", 0, 0.2526, 0], ["K", "4h", 0, 0.2459, 0.5], ["K", "4i", 0.2486, 0, 0.5052], ["K", "4i", 0.2482, 0, 0.9913], ["Br", "2a", 0, 0, 0], ["Br", "2d", 0, 0.5, 0.5], ["Br", "4e", 0.25, 0.25, 0], ["Cl", "2c", 0, 0, 0.5], ["Cl", "4f", 0.25, 0.25, 0.5]], "relaxed_in": "r²SCAN+rVV10", "starting_structure": "a calculated one from the Alexandria database"}, "ground_state": {"method": "r²SCAN+rVV10", "program": "dft", "energy_above_hull_meV_per_atom": 34, "magnetic_order": "antiferromagnetic"}, "notes_on_the_results": {"notes": ["Holes: 2.97 mₑ normal to the ab plane, 3.00 along b and 10.3 along a, with a harmonic mean of 3.91. Their density-of-states mass, with all bands and valleys, is 3.45 mₑ. At the edge's own wavevector, the next band of its spin lies 4.38 eV lower. Among the states within 0.1 eV of the edge, that vertical distance falls to about 4.20 eV.", "The magnetic cell is twice as large as the crystal's primitive cell. That folds the bands, so the next band can be the same one, brought from another wavevector.", "The remaining notes are on the crystal's structure and ground state.", "Each spin is spread over several atoms or lies between them. The spin density's absolute value adds up to 0.95 μB per formula unit, and the moments within atomic spheres, without their signs, to 0.11. The state that counts as parallel spins has a net moment of 1.00 μB per formula unit."]}, "run_times": {"this_property": ["r²SCAN+rVV10 single point with band energies, 5 runs (30 atoms, 32 k-points, spin-polarised): from 90 s (bands at 23 k-points) to 9.8 min (bands at 320 k-points) on 16 vCPUs (Intel Xeon), summing to 29 min.", "BoltzTraP2, band interpolation and Boltzmann transport (30 atoms, 4 bands, 274 irreducible k-points): 4 s on 4 vCPUs (AMD EPYC).", "Together these used 7.7 vCPU-hours."]}}